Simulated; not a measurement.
{"formula": "In2NpCl8", "space_group": "C2/m", "property": "band gap", "method": {"name": "HSE06, without phonons or spin–orbit coupling", "program": "dft", "known_error": "We have no test on such magnets, and in our tests on four magnetic dioxides of actinides HSE06 missed the measured gap by 0.3 eV on average."}, "notes": ["The least direct gap is taken within one spin.", "HSE06's band edges were sought on its k-mesh, at points where the ground state's bands lie at or near their edges, and where its own levels pointed to a narrower gap. So a place that symmetry doesn't fix is usually taken from those bands, and is only rough.", "HSE06 with spin–orbit coupling isn't set up here for magnets.", "Spin–orbit coupling, which is left out, splits a partly filled f shell, and may change this gap markedly.", "Coordinates of k are in the reciprocal axes of the conventional cell.", "The remaining notes are on the crystal's structure and ground state.", "A partly filled 5f shell has several states in r²SCAN, and a calculation can end in one that is up to 0.1 eV per atom above the lowest, with another gap and another ranking of the magnetic orders.", "The ground state's moments on neptunium are the spins alone, without the orbital moments that spin–orbit coupling brings. The real moments on neptunium, and their order, may be quite different, or they may vanish.", "r²SCAN puts the filled 5f levels of neptunium too high and the empty ones too low, so the real gap may be much wider than r²SCAN's, as it was by 1.5 to 2 eV in our tests of three dioxides.", "r²SCAN+rVV10 can choose the wrong magnetic order, or give one to a crystal that really has none."], "caution": "Some of these results are doubtful; see the notes after them.", "structure": {"cell": {"a": 9.901, "b": 6.953, "c": 9.644, "beta": 100.24}, "sites": [["In", "4i", 0.0898, 0, 0.4079], ["Np", "2a", 0, 0, 0], ["Cl", "4i", 0.2532, 0, 1.0013], ["Cl", "4i", 0.3317, 0, 0.4548], ["Cl", "8j", 0.0369, 0.2504, 0.2169]], "relaxed_in": "r²SCAN+rVV10", "starting_structure": "a calculated one from the Alexandria database"}, "values": {"band_gap_eV": 2.93, "gap_type": "indirect", "valence_top_at": "Γ", "conduction_bottom_at": "near k = (0.67, 0, 0.33)", "least_direct_gap_eV": 2.98, "least_direct_gap_at": "Γ", "band_gap_with_spin_orbit_eV": null}, "ground_state": {"method": "r²SCAN+rVV10", "program": "dft", "energy_above_hull_meV_per_atom": 155, "band_gap_eV": 1.38, "magnetic_order": "ferromagnetic", "kind_of_order_is_decided_in_this_method": false}, "notes_on_the_results": {"notes": ["Both edges belong to the majority spin.", "HSE06's state is the lower of two that were found with the d or f orbitals filled differently, by 9 meV per atom.", "The remaining notes are on the crystal's structure and ground state.", "The magnetic order is undecided, since the lowest states are too close to rank with confidence.", "The gap depends on the order: in r²SCAN+rVV10 and on the same k-points, another state, with opposed spins and no net moment, has a gap that is 0.15 eV wider."]}, "run_times": {"this_property": ["HSE06 single point with band energies, 2 runs (11 atoms, 30 k-points, bands at 6 k-points, spin-polarised): 5.1 to 6.5 min each on 16 vCPUs (Intel Xeon).", "PBEsol+U single point, 3 runs (11 atoms, 9 k-points, spin-polarised): 12 to 37 s each on 4 vCPUs (Intel Xeon), summing to 64 s.", "PBEsol+U search for the lowest filling of the orbitals (11 atoms, 9 k-points, spin-polarised, light settings): 1.9 min on 4 vCPUs (Intel Xeon).", "Together these used 3.3 vCPU-hours."]}}